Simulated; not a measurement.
{"formula": "Mn4CoAuN2", "space_group": "P-6m2", "property": "altermagnetism and spin splitting", "method": {"name": "r²SCAN", "program": "dft", "known_error": "Its classing of a given order agreed with a second analysis for all 137 antiferromagnets in our tests, so it is as sure as the calculated order and structure."}, "notes": ["The values leave out spin–orbit coupling.", "The remaining notes are on the crystal's structure and ground state.", "r²SCAN can give a metal moments that are too large, or that the real one lacks, and can choose the wrong order.", "r²SCAN's large moments on Mn made several metals' volumes over 5% too large in our tests.", "r²SCAN puts the magnetic metals Cr, Fe and Co too low in energy beside many of their compounds, so this crystal's energy above the hull may be too high."], "caution": "The crystal's structure or ground state is in some doubt; see the notes after the results.", "values": {"is_altermagnet": false, "largest_spin_moment_within_a_sphere_μB": 3.26}, "structure": {"cell": {"a": 2.892, "c": 13.039}, "sites": [["Mn", "2g", 0, 0, 0.3271], ["Mn", "2h", "1/3", "2/3", 0.1486], ["Co", "1a", 0, 0, 0], ["Au", "1d", "1/3", "2/3", 0.5], ["N", "2i", "2/3", "1/3", 0.2399]], "relaxed_in": "r²SCAN", "starting_structure": "a calculated one from the Open Quantum Materials Database"}, "ground_state": {"method": "r²SCAN", "program": "dft", "energy_above_hull_meV_per_atom": 128, "magnetic_order": "antiferromagnetic"}, "notes_on_the_results": {"notes": ["In the calculated order, spins are opposed in 1/3 of the Co–Mn2 pairs at 2.56 Å and in 2/3 of the Mn1–Mn2 pairs at 2.86 Å. An element's sites are numbered as they come in the structure. The real crystal's pattern can be another.", "It isn't an altermagnet, since a translation takes one spin's atoms to the other's, which makes the two spins' bands the same at every k-point. None of the orders that were searched is one.", "The remaining notes are on the crystal's structure and ground state.", "In its magnetic order, a distortion shifts atoms by up to 0.05 Å, which is averaged out in the structure that is given."]}}